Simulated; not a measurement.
{"formula": "SrAgSeF", "space_group": "P4/nmm", "property": "surface energy and band edges", "of": {"face": "(0 0 1)", "termination": "half a plane of Ag, with Se at 1.84 Å beneath it as cut"}, "method": {"name": "r²SCAN on a slab, with HSE06 for the band edges that are marked so", "program": "dft", "known_error": "In our tests on ten faces, ionisation energies were on average 0.4 eV off in HSE06 and 0.8 in r²SCAN, and up to 1.1 and 1.7 too low (MgO), and seven faces' affinities 0.3 and 0.4 eV off on average, and up to 0.9 and 1.2; the surface energy is untested."}, "notes": ["The band edges are the crystal's own, and leave out the face's states in the gap.", "The cut leaves half of one plane on each side, and a face that ends in a whole plane can have very different values.", "The cut breaks 23.1 Ag–Se (2.78 Å) bonds per nm², besides 11.6 Ag–Ag (2.94 Å) contacts, for the two new faces together.", "The slab is bare and stoichiometric. A learned potential (PET-OMat) chose its cut and starting positions, from which r²SCAN relaxed it, with its middle held. A reconstruction may have been missed.", "The remaining notes are on the crystal's structure and ground state.", "r²SCAN puts Cu's and Ag's filled d levels too high, so such a compound's gap is typically 0.6 to 1.1 eV too narrow, and can close."], "values": {"surface_energy_J_per_m2": 0.84, "ionisation_energy_eV": 5.43, "electron_affinity_eV": 3.88, "ionisation_energy_hse06_eV": 5.7, "electron_affinity_hse06_eV": 3.64, "gap_at_face_eV": 1.07, "filled_surface_states_above_valence_top_eV": 0.48, "tensile_surface_stress_averaged_over_directions_N_per_m": -0.9, "outer_atoms_move_out_from_slab_middle_A": {"Ag": -0.76}}, "structure": {"origin_choice": 2, "cell": {"a": 4.159, "c": 9.329}, "sites": [["Ag", "2a", 0.75, 0.25, 0], ["Sr", "2c", 0.25, 0.25, 0.3523], ["Se", "2c", 0.25, 0.25, 0.8025], ["F", "2b", 0.75, 0.25, 0.5]], "relaxed_in": "r²SCAN", "starting_structure": "a calculated one, made by putting other elements into a structure from the Materials Project or the Crystallography Open Database and relaxing it with the learned potential PET-OMat", "slab": {"atoms": 48, "thickness_A": 28.0, "surface_cell": {"a": 5.88, "b": 5.88, "gamma": 90.0}}}, "ground_state": {"method": "r²SCAN", "program": "dft", "energy_above_hull_meV_per_atom": 0, "magnetic_order": "none"}, "run_times": {"this_property": ["The learned potential PET-OMat, first guess at the structure, which DFT may not use (8 atoms): 9 s on 4 vCPUs (AMD EPYC).", "The learned potential PET-OMat, screening and relaxations of candidate slabs, 3 runs (at most 128 atoms): from 43 s (1 face) to 3.6 min (12 faces) on 16 vCPUs (AMD EPYC), summing to 5.0 min.", "r²SCAN relaxation in a fixed cell, 8 runs (cell with vacuum): from 17 s (24 atoms, 8 k-points, 5 steps) to 41 s (40 atoms, 18 k-points, 6 steps) on 16 vCPUs (AMD EPYC), summing to 3.6 min.", "r²SCAN single point, 11 runs: from 5 s (8 atoms, 80 k-points) to 54 s (32 atoms, 16 k-points, cell with vacuum) on 4 vCPUs (AMD EPYC), summing to 4.3 min.", "r²SCAN single point, 5 runs (cell with vacuum): from 13 s (24 atoms, 21 k-points) to 33 s (48 atoms, 10 k-points) on 16 vCPUs (AMD EPYC), summing to 1.9 min.", "r²SCAN single point with band energies, 4 runs (cell with vacuum): from 46 s (40 atoms, 10 k-points, bands at 21 k-points) to 68 s (48 atoms, 16 k-points, bands at 28 k-points) on 16 vCPUs (AMD EPYC), summing to 3.8 min.", "r²SCAN single point with band energies, 2 runs (8 atoms, bands at 1 k-point): 6 s (64 k-points) and 6 s (75 k-points) on 4 vCPUs (AMD EPYC).", "HSE06 single point (8 atoms, 64 k-points): 20 s on 16 vCPUs (Intel Xeon).", "HSE06 single point, 4 runs (cell with vacuum): from 42 s (32 atoms, 3 k-points) to 77 s (24 atoms, 8 k-points) on 16 vCPUs (AMD EPYC), summing to 3.7 min.", "Together these used 5.2 vCPU-hours.", "These runs were for 4 cuts of its faces together."]}}